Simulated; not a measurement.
{"material": "amorphous Ti₄₄Hf₃₂Y₂₄ oxide", "nominal_atomic_percent": {"Hf": 11.11, "O": 65.28, "Ti": 15.28, "Y": 8.33}, "how_its_cells_were_made": "The learned potential PET-MAD-S 1.6 cooled 6 melts of about 98 atoms (starting temperature 4200 to 4400 K) at 92 to 97 K/ps, with its pressure corrected to DFT's, to 45% of their starting temperature, and then to 300 K in a few ps. VASP, in r²SCAN+rVV10 without spin, then relaxed each glass's atoms and volume at 0 K. Springs kept the hot anions from pairing. So fast a quench leaves more disorder than a real glass has, and the composition may really crystallise or unmix.", "cell": "Number 5 of 6. One cell's values scatter about the glass's.", "atoms_in_the_cell": {"Hf": 11, "O": 64, "Ti": 15, "Y": 8}, "structure": {"method": "A learned potential's quench, last relaxed in r²SCAN+rVV10 by our DFT code.", "cubic_cell_side_angstrom": 10.587, "positions_angstrom": {"Hf": [[4.83, 4.45, 3.73], [4.1, 8.45, 1.25], [7.94, 7.36, 7.66], [1.76, 8.55, 6.95], [5.02, 6.66, 6.16], [2.81, 5.03, 1.12], [10.41, 5.92, 2.0], [3.44, 9.64, 4.39], [3.7, 0.0, 8.95], [4.93, 1.91, 5.83], [10.18, 3.22, 4.56]], "O": [[0.76, 4.07, 8.58], [0.39, 1.7, 3.44], [8.72, 1.6, 1.79], [9.54, 7.84, 6.53], [2.79, 6.97, 0.44], [5.56, 3.82, 5.69], [4.94, 1.64, 7.88], [3.93, 1.52, 10.32], [5.68, 9.73, 0.75], [2.96, 10.28, 6.83], [9.53, 1.23, 8.45], [1.54, 8.87, 4.7], [0.43, 10.3, 6.32], [4.58, 4.99, 1.9], [6.84, 4.12, 3.47], [3.63, 8.01, 5.69], [9.23, 3.12, 10.29], [7.12, 2.86, 8.36], [3.31, 4.43, 9.86], [0.75, 4.77, 0.5], [6.1, 2.72, 0.93], [5.87, 6.24, 4.38], [3.47, 5.53, 4.9], [8.67, 9.8, 0.67], [7.87, 8.5, 3.5], [0.37, 0.86, 0.16], [9.74, 4.22, 2.86], [0.1, 9.73, 2.51], [1.4, 6.74, 5.94], [0.09, 7.06, 3.7], [5.04, 0.03, 5.02], [9.25, 5.83, 8.55], [7.55, 7.82, 9.63], [0.43, 9.15, 8.64], [2.23, 0.73, 4.58], [8.09, 9.68, 7.66], [6.41, 8.11, 6.46], [8.4, 6.03, 4.6], [1.62, 3.72, 4.38], [3.32, 8.38, 8.33], [5.93, 7.35, 1.88], [1.99, 1.23, 8.49], [1.55, 6.62, 8.49], [6.9, 1.22, 6.23], [8.43, 3.32, 5.66], [6.99, 5.7, 6.91], [5.71, 10.04, 8.74], [3.67, 10.15, 2.46], [3.43, 7.82, 3.12], [7.43, 0.83, 9.87], [4.0, 5.74, 7.66], [0.34, 2.37, 6.35], [4.22, 2.46, 3.75], [6.71, 4.99, 10.34], [3.08, 2.63, 6.39], [5.03, 7.24, 10.07], [10.48, 7.11, 0.31], [2.44, 2.97, 1.72], [2.89, 9.57, 10.57], [8.22, 6.16, 1.7], [1.8, 5.77, 2.72], [6.84, 0.25, 3.01], [10.4, 4.85, 5.95], [9.14, 0.07, 4.39]], "Ti": [[2.22, 6.91, 4.16], [2.19, 2.35, 3.42], [8.5, 10.47, 2.49], [6.79, 1.11, 8.05], [9.2, 1.35, 10.56], [1.81, 1.3, 6.68], [3.44, 6.76, 9.14], [7.26, 6.91, 3.17], [6.96, 9.65, 10.1], [7.27, 4.62, 5.31], [0.37, 10.42, 4.12], [10.06, 6.55, 5.34], [0.24, 5.8, 9.47], [6.65, 6.65, 0.25], [9.85, 10.21, 7.73]], "Y": [[0.65, 9.25, 0.34], [7.86, 3.75, 1.48], [5.26, 3.31, 9.63], [7.14, 9.87, 5.22], [1.63, 2.6, 10.16], [5.08, 1.12, 1.81], [2.0, 4.64, 6.71], [9.27, 3.48, 7.9]]}}, "density": {"method": "The volume that VASP's r²SCAN+rVV10 gave after the learned potential's quench.", "known_error": "It was 4% from the measured density (root mean square) in 45 oxide glasses and dense films.", "g_per_cm3": 6.18}, "thermal_conductivity": {"method": "Calculated by the harmonic theory of Allen and Feldman, in r²SCAN+rVV10 without spin, by our plane-wave PAW DFT code. That relaxed the cell's atoms again at its volume, to 0.003 eV/Å, and found its force constants by perturbation theory, at 500 eV and Γ. They were interpolated to 4×4×4 wavevectors, with the long-ranged forces of the Born charges. A mode's diffusivity sums its couplings to the others by the heat flux, and we gave that sum's delta function a Gaussian's standard deviation of 1.2 meV, which is four spacings of the lower half of the modes. The modes have Bose–Einstein statistics, and the structure is frozen at every temperature. Anharmonicity, the long free paths of sound waves, any electrons' heat and a film's interfaces are left out.", "known_error": "It usually reads low, and it failed its check on films. For about 55 bulk oxide glasses at room temperature, it gave a median 0.8 of the measured value, and 0.65 to 1.1 for eight in ten. About a quarter of those were measured as diffusivities, which we multiplied by our own heat capacities. For 19 oxide and nitride films the median was 0.8 too, but that range was 0.5 to 1.6, and it predicted the changes between one laboratory's films no better than assuming none. In–Zn and In–Ga–Zn oxides read 0.45 to 0.75, and no oxide of Hf or Zr could be checked. Other temperatures are nearly unchecked, and the cold values can be much lower still, as Si₃N₄'s was at 100 K.", "at_300_k_w_per_m_k": 0.898, "along_x_y_and_z_at_300_k_w_per_m_k": [0.898, 0.897, 0.898], "by_temperature_w_per_m_k": {"100 K": 0.411, "150 K": 0.589, "200 K": 0.725, "250 K": 0.825, "300 K": 0.898, "400 K": 0.99, "500 K": 1.04, "600 K": 1.07}}, "dielectric_response": {"method": "Perturbation theory in r²SCAN+rVV10 by our DFT code, on a shifted 2×2×2 mesh, with the ions' part from the harmonic modes at Γ. One soft mode can dominate that part in a cell.", "known_error": "These weren't themselves checked against measurements. In 356 oxide cells both constants were a median 2% above those of a method in VASP, whose static constant erred by about 25% against measured oxides. That one was 1.6 to 1.8 times too high for five of nine films with much La or Zr, and only 0.4 to 0.6 of the four highest measured constants, those of Nb₂O₅, SrTa₂O₆, LaLuO₃ and a bismuth borate.", "electronic_dielectric_constant": 4.64, "static_dielectric_constant": 22.4, "mean_born_charges_e": {"Hf": 5.12, "O": -2.47, "Ti": 4.58, "Y": 4.11}}, "run_times": ["r²SCAN+rVV10 relaxation, perturbation theory with a field and Allen–Feldman sums in our DFT code (98 atoms): 654 s on 16 vCPUs (AMD EPYC)."]}